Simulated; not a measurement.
{"material": "amorphous Er₀.₆Si₀.₄O₁.₇ on GaN", "family": "amorphous insulators on GaN and silicon carbide", "design": {"channel": "GaN", "host": "Er", "guest": "Si", "share": 0.4, "nitrogen": 0}, "what": "one cell of amorphous Er₀.₆Si₀.₄O₁.₇", "formula": "Er24O68Si16", "method": "Quenched from the melt with the learned potential PET-MAD, which also gave the vibrations, and relaxed with its cell in r²SCAN (our DFT code). The gap with vibrations is from one snapshot, so its difference from the gap at rest is noisy. A gap is at Γ. It passes over one filled level for every 20 anions, and up to as many empty ones that are spread over fewer than ten atoms. The optical permittivity is from r²SCAN in VASP.", "check_against_measurements": {"summary": "Barriers for holes were compared with 18 photoemission values from three groups, mostly of simple oxides on GaN. A change of insulator within one group's values was 0.63 eV off, against 1.03 eV for predicting no change, but among the metal oxides alone it was hardly better than predicting no change. Barriers for electrons failed the same check (1.6 eV off, no better than no change), and oxynitrides, the interface's own dipole and the other properties are unchecked.", "properties": {"barrier for holes": {"bar": "missed, with an error in a change of 0.63 eV, where 0.5 was allowed and predicting no change gives 1.03", "least_change_taken_as_resolved": "0.65 eV"}}, "failed": {"barrier for electrons": "an error in a change of 1.63 eV, against a bar of 0.50 and 1.60 for predicting no change"}}, "known_limit": "Against 12 measured cases on GaN and SiC, ten of this method's conduction edges were within about 0.8 eV, as often high as low. MgO's was about 3 eV too low, and that of an oxide of Al and Ti 1.5 eV too high. So a change in the barrier for electrons between insulators was no better than predicting none. Where our DFT code holds a lanthanide's 4f shell in the core, it uses pslibrary's PAW files with an added f projector. That projector was set by agreement with VASP, so a repeat in VASP isn't wholly independent.", "caveats": ["The learned potential treated Er as Y. DFT has Er with its 4f shell in the core, so the edges leave out any 4f levels.", "By our own rule, a cell is partly crystallised if its cations' strongest Bragg peak is over half a perfect crystal's. Glassy ones have 0.15 to 0.4 of it, and some lie between.", "The hybrid's gaps of these glasses can miss those of real films by about 2 eV either way. Silica's is 9.9 eV against a measured 8.9 (Afanas'ev and Stesmans, 2000), and MgO's barriers on GaN are 2.3 eV for holes and 0.1 for electrons, against a measured 1.2 and 2.8 (Supardan and colleagues, 2019)."], "quench_ps": 13.8, "partly_crystallised": false, "density_g_cm3": 6.204, "optical_permittivity_zz": 3.073, "gap_ev": {"r2scan": 4.75, "hse06": 5.816, "dielectric_dependent_pbe0": 7.271, "dielectric_dependent_pbe0_with_vibrations": 6.96}, "cations": {"Er": {"anions_around": 6.458, "median_bond_angstrom": 2.273}, "Si": {"anions_around": 4.0, "median_bond_angstrom": 1.625}}, "largest_force_left_ev_angstrom": 0.026, "structure_from_learned_potential": {"lattice_angstrom": [[11.548, 0.0, 0.0], [0.0, 11.548, 0.0], [0.0, 0.0, 11.548]], "sites_fractional": [["O", 0.7146, 0.3756, 0.9021], ["O", 0.1391, 0.7703, 0.3108], ["Er", 0.8057, 0.638, 0.4501], ["O", 0.6042, 0.2369, 0.3128], ["O", 0.5365, 0.5983, 0.2172], ["O", 0.3391, 0.3078, 0.8565], ["O", 0.4067, 0.8455, 0.1401], ["O", 0.3425, 0.1648, 0.5905], ["O", 0.4795, 0.4595, 0.3925], ["Er", 0.8662, 0.8321, 0.1932], ["O", 0.3386, 0.6452, 0.0289], ["Si", 0.973, 0.5431, 0.8293], ["O", 0.2375, 0.6122, 0.5876], ["Si", 0.625, 0.4392, 0.989], ["O", 0.7565, 0.988, 0.8331], ["Si", 0.7993, 0.7218, 0.7544], ["O", 0.1307, 0.549, 0.362], ["Si", 0.2423, 0.2225, 0.5052], ["Si", 0.7791, 0.9503, 0.4353], ["O", 0.3523, 0.3369, 0.1698], ["O", 0.1357, 0.3347, 0.2586], ["O", 0.1181, 0.6303, 0.1487], ["Si", 0.6805, 0.5741, 0.201], ["Er", 0.5556, 0.8119, 0.5762], ["Si", 0.4904, 0.5971, 0.3559], ["Er", 0.4706, 0.2617, 0.712], ["O", 0.7996, 0.9993, 0.3038], ["O", 0.9131, 0.8013, 0.77], ["Si", 0.1937, 0.6619, 0.7114], ["O", 0.4173, 0.071, 0.0547], ["Er", 0.4636, 0.0727, 0.4462], ["Er", 0.2542, 0.7683, 0.4629], ["Si", 0.2448, 0.2022, 0.8684], ["Er", 0.0865, 0.5007, 0.5427], ["Er", 0.4684, 0.9902, 0.8734], ["O", 0.2807, 0.6298, 0.8161], ["O", 0.9816, 0.4515, 0.1297], ["O", 0.7168, 0.7019, 0.1537], ["O", 0.9525, 0.4061, 0.8358], ["Er", 0.3609, 0.4467, 0.9971], ["O", 0.1262, 0.2401, 0.8019], ["O", 0.4785, 0.0398, 0.2617], ["Si", 0.8789, 0.3534, 0.4751], ["Er", 0.1942, 0.8266, 0.1352], ["O", 0.5459, 0.5499, 0.9535], ["O", 0.3885, 0.8969, 0.5138], ["O", 0.1292, 0.1534, 0.5499], ["Er", 0.5261, 0.7272, 0.0436], ["Er", 0.743, 0.1719, 0.9129], ["O", 0.2308, 0.3635, 0.5055], ["Er", 0.2318, 0.1867, 0.1903], ["O", 0.9443, 0.4036, 0.3594], ["O", 0.3011, 0.0825, 0.8179], ["Er", 0.6213, 0.3509, 0.4625], ["O", 0.8292, 0.8756, 0.0089], ["O", 0.9725, 0.3438, 0.5783], ["O", 0.5469, 0.9399, 0.7062], ["O", 0.9975, 0.6015, 0.955], ["Si", 0.0713, 0.6507, 0.2866], ["Er", 0.6855, 0.0653, 0.6588], ["O", 0.4172, 0.8015, 0.8881], ["O", 0.3551, 0.6339, 0.3498], ["O", 0.6936, 0.1675, 0.0918], ["O", 0.6021, 0.9027, 0.9882], ["O", 0.1947, 0.1941, 0.0028], ["O", 0.1335, 0.906, 0.504], ["Er", 0.9883, 0.1735, 0.6889], ["Er", 0.7784, 0.1784, 0.2556], ["O", 0.8463, 0.5865, 0.7763], ["O", 0.5889, 0.3936, 0.6564], ["O", 0.8483, 0.0037, 0.5476], ["O", 0.7229, 0.5233, 0.3217], ["O", 0.5705, 0.1824, 0.5572], ["Er", 0.2186, 0.9957, 0.6445], ["O", 0.934, 0.6663, 0.2797], ["Er", 0.5199, 0.2133, 0.1492], ["Er", 0.9814, 0.8488, 0.5885], ["O", 0.0245, 0.8936, 0.1047], ["Er", 0.2933, 0.4354, 0.3337], ["O", 0.936, 0.1308, 0.9201], ["Er", 0.7635, 0.4026, 0.7226], ["O", 0.789, 0.4508, 0.5272], ["O", 0.7356, 0.7253, 0.6294], ["O", 0.1626, 0.4487, 0.0017], ["O", 0.0454, 0.9972, 0.726], ["Si", 0.0705, 0.536, 0.0568], ["O", 0.7058, 0.7567, 0.8546], ["O", 0.5253, 0.3441, 0.0145], ["Si", 0.3027, 0.7269, 0.9178], ["O", 0.1912, 0.8076, 0.945], ["O", 0.8306, 0.8218, 0.4174], ["O", 0.3004, 0.192, 0.3777], ["O", 0.5742, 0.1481, 0.8158], ["Si", 0.722, 0.8833, 0.9204], ["O", 0.5701, 0.6731, 0.4417], ["O", 0.699, 0.4727, 0.1047], ["Er", 0.0252, 0.2842, 0.9705], ["O", 0.9466, 0.2436, 0.1803], ["O", 0.8001, 0.2159, 0.7215], ["Er", 0.9879, 0.9341, 0.9113], ["O", 0.8022, 0.2455, 0.439], ["O", 0.2601, 0.9974, 0.1997], ["O", 0.1735, 0.7967, 0.6938], ["Si", 0.0011, 0.3593, 0.2373], ["O", 0.6421, 0.9555, 0.4778], ["O", 0.9761, 0.6548, 0.5325], ["Si", 0.3979, 0.9818, 0.164], ["O", 0.0773, 0.5769, 0.7384]]}, "structure_after_r2scan": {"lattice_angstrom": [[11.824, 0.194, 0.415], [0.194, 11.132, 0.047], [0.415, 0.047, 11.306]], "sites_fractional": [["O", 0.7417, 0.3581, 0.9201], ["O", 0.1402, 0.7767, 0.3148], ["Er", 0.8163, 0.631, 0.4531], ["O", 0.6004, 0.2354, 0.3214], ["O", 0.5377, 0.6088, 0.2141], ["O", 0.3417, 0.2846, 0.8736], ["O", 0.4221, 0.8341, 0.1311], ["O", 0.344, 0.1816, 0.6045], ["O", 0.4642, 0.4588, 0.3905], ["Er", 0.8637, 0.8237, 0.1673], ["O", 0.3835, 0.6131, 0.9967], ["Si", 0.9788, 0.5345, 0.8332], ["O", 0.2178, 0.6561, 0.5747], ["Si", 0.6469, 0.4334, 0.0016], ["O", 0.7638, 0.992, 0.8105], ["Si", 0.8011, 0.7116, 0.7468], ["O", 0.1154, 0.5406, 0.3595], ["Si", 0.2464, 0.238, 0.5219], ["Si", 0.7595, 0.9287, 0.4204], ["O", 0.3495, 0.3266, 0.1733], ["O", 0.1227, 0.3157, 0.2685], ["O", 0.114, 0.6386, 0.146], ["Si", 0.6766, 0.5746, 0.2117], ["Er", 0.5607, 0.8227, 0.5529], ["Si", 0.4587, 0.5976, 0.3414], ["Er", 0.4711, 0.2695, 0.7174], ["O", 0.8094, 0.9753, 0.2899], ["O", 0.9063, 0.7985, 0.7557], ["Si", 0.1875, 0.6818, 0.7149], ["O", 0.4162, 0.0752, 0.0607], ["Er", 0.4695, 0.0946, 0.4494], ["Er", 0.2846, 0.7868, 0.4366], ["Si", 0.2469, 0.1806, 0.8854], ["Er", 0.0832, 0.5171, 0.5488], ["Er", 0.4778, 0.9878, 0.864], ["O", 0.2945, 0.6391, 0.7886], ["O", 0.9867, 0.449, 0.1334], ["O", 0.7282, 0.6919, 0.1455], ["O", 0.9751, 0.3917, 0.8407], ["Er", 0.3562, 0.4233, 0.0059], ["O", 0.1369, 0.2218, 0.817], ["O", 0.477, 0.0351, 0.2646], ["Si", 0.8725, 0.348, 0.4843], ["Er", 0.1847, 0.8375, 0.1297], ["O", 0.6179, 0.5539, 0.9319], ["O", 0.3948, 0.9235, 0.5214], ["O", 0.1364, 0.1655, 0.5658], ["Er", 0.5489, 0.7202, 0.0196], ["Er", 0.7444, 0.165, 0.9099], ["O", 0.228, 0.3833, 0.5207], ["Er", 0.2405, 0.1754, 0.203], ["O", 0.9217, 0.4106, 0.3582], ["O", 0.3021, 0.0555, 0.8301], ["Er", 0.6157, 0.3698, 0.4646], ["O", 0.828, 0.8852, 0.9932], ["O", 0.9753, 0.3514, 0.5704], ["O", 0.5661, 0.9444, 0.6947], ["O", 0.9956, 0.6007, 0.9586], ["Si", 0.0712, 0.6589, 0.2916], ["Er", 0.6932, 0.0798, 0.6442], ["O", 0.4463, 0.7912, 0.8693], ["O", 0.3279, 0.6159, 0.3092], ["O", 0.6949, 0.1596, 0.0973], ["O", 0.6069, 0.915, 0.9796], ["O", 0.1868, 0.1755, 0.0227], ["O", 0.1595, 0.9064, 0.5141], ["Er", 0.9909, 0.2047, 0.7107], ["Er", 0.7725, 0.168, 0.26], ["O", 0.8563, 0.5751, 0.7797], ["O", 0.5737, 0.4141, 0.6652], ["O", 0.8405, 0.955, 0.5262], ["O", 0.6993, 0.5342, 0.3447], ["O", 0.5687, 0.202, 0.5623], ["Er", 0.2173, 0.0052, 0.6526], ["O", 0.9357, 0.6856, 0.2903], ["Er", 0.5249, 0.2088, 0.1554], ["Er", 0.997, 0.8601, 0.5881], ["O", 0.0224, 0.8893, 0.0803], ["Er", 0.2806, 0.427, 0.334], ["O", 0.9323, 0.1332, 0.9128], ["Er", 0.7325, 0.4224, 0.7367], ["O", 0.7792, 0.4474, 0.5408], ["O", 0.7309, 0.6951, 0.6315], ["O", 0.17, 0.4484, 0.0013], ["O", 0.0288, 0.0137, 0.7114], ["Si", 0.0733, 0.5373, 0.0574], ["O", 0.71, 0.7553, 0.855], ["O", 0.5333, 0.3551, 0.0214], ["Si", 0.3359, 0.7122, 0.9032], ["O", 0.2308, 0.7924, 0.9558], ["O", 0.7233, 0.7912, 0.4097], ["O", 0.305, 0.2092, 0.3872], ["O", 0.5787, 0.1543, 0.8145], ["Si", 0.7264, 0.89, 0.9061], ["O", 0.4758, 0.699, 0.4389], ["O", 0.698, 0.454, 0.1306], ["Er", 0.0231, 0.27, 0.9863], ["O", 0.9363, 0.2386, 0.1855], ["O", 0.7976, 0.2329, 0.7152], ["Er", 0.9842, 0.9305, 0.8863], ["O", 0.8023, 0.2355, 0.4462], ["O", 0.2691, 0.9824, 0.218], ["O", 0.1394, 0.8158, 0.7389], ["Si", 0.9938, 0.3523, 0.2439], ["O", 0.6373, 0.9922, 0.4652], ["O", 0.9696, 0.6695, 0.5337], ["Si", 0.4054, 0.9718, 0.1665], ["O", 0.085, 0.5784, 0.7422]]}, "run_times": ["r²SCAN and HSE06 on the channel's crystal in our DFT code (4 atoms): 11 s on 16 vCPUs (Intel Xeon).", "melt, quench and vibrations of the glass with PET-MAD, 6 runs (108 atoms): 852 to 1,133 s each on 4 vCPUs (Intel Xeon).", "r²SCAN relaxation of the glass in our DFT code, 6 runs (108 atoms): 168 to 344 s each on 16 vCPUs (AMD EPYC).", "levels of the glass in our DFT code, once with HSE06 and twice with dielectric-dependent PBE0, 6 runs (108 atoms): 267 to 700 s each on 16 vCPUs (AMD EPYC, Intel Xeon).", "melt and quench of the insulator on the channel with PET-MAD, 10 runs (285 atoms): 665 to 1,857 s each on 16 vCPUs (AMD EPYC, Intel Xeon).", "r²SCAN relaxation of the stack in our DFT code, 10 runs (375 atoms): 741 to 1,275 s each on 16 vCPUs (Intel Xeon)."]}